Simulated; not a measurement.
{"material": "amorphous La₂O₃", "defect": "O vacancy", "method": "These results are calculated by density functional theory, in the hybrid HSE06 unless a key names another functional. The film is modelled by 6 periodic cells, with no surface, which were chosen from 9 for a low energy and a wide gap. First the learned potential PET-MAD-S 1.6 quenched them from the melt at about 400 K/ps, with springs to keep hot anions from pairing. r²SCAN then aged each by keeping whichever of over 100 local disturbances lowered it, and r²SCAN+rVV10 relaxed it to zero stress. Plain r²SCAN then relaxed its atoms once more. Each site is a random O atom of a cell. The film only relaxes about the defect, and isn't melted or annealed with it. The search can move the defect by a bond or more, and to another place at each charge. Our plane-wave PAW DFT code relaxed each charge at fixed volume and spin, first in r²SCAN (500 eV) from distorted starts and from the neighbouring charges' structures, and then in HSE06 (450 eV) from the best of those, at Γ. Spin–orbit coupling and zero-point motion are left out. Charged cells have Kumagai and Oba's correction, and vertical levels that of Gake et al., both in our own code, with the film's dielectric constants from perturbation theory in r²SCAN, at Γ in one to three of its cells. A carrier that is trapped away from the defect gets a point charge of its own, even in a neutral cell. Where such a neutral has one pair and no spin, the defect's point charge is shifted by the dipole of the ions' moves. With a distant carrier the correction is rough, and can be off by more than the error stated below.", "known_error": "In our tests, mostly on vacancies, H and main-group guests in oxides and nitrides, a site's thermodynamic level in HSE06 moved by 0.05 eV in VASP at the same structures (root mean square), by 0.2 in a cell four times as large, and by 0.2 with 60% more starts, which moved a mean of six sites by 0.1. Most hardly moved, and a few by 1 eV or more. Those starts moved HSE06's vertical levels by 0.4 eV, and formation energies in both HSE06 and r²SCAN by 0.2, apart from two sites in Si₃N₄. Where we compared them, HSE06's gaps of such cells lay from about 1.5 eV under measured ones (SiO₂ and AlN) to about 1 over (Nb₂O₅), so whether a level near an edge is in a real film's gap isn't settled.", "check_against_measurements": "In HSE06, eleven vertical levels in amorphous oxides were 0.9 eV from measured absorption, photoemission and detrapping energies (root mean square), which misses our bar of 0.6, though an absorption also has the attraction that these leave out. The error in a change was 1.2 eV, against 2.1 for predicting none. HSE06's thermodynamic levels in two silicate glasses failed against redox potentials in melts: under 80% of pairs were in order, and changes were worse than predicting none. A melt compensates each charge and these cells don't, and the errors follow the defect's charge, by about 1 eV for each unit.", "definitions": "A level is the Fermi level at which two relaxed charges are equal in energy, whatever barrier lies between them. A vertical level keeps the atoms of its first charge, and has no attraction between electron and hole. Each method's edges are its own highest filled and lowest empty levels of the same cell with nothing added. They can be tail states, and they and the film's own traps can lie on the miscoordinated atoms that a fast quench leaves. U is the level at which a charge gains an electron less that at which it loses one. It is given only at sites where every carrier is on or beside the defect, so its mean needn't be the difference of the mean levels. A carrier counts as spread if under about half of it lies in a sphere of 15 atoms' volume. So small a cell can't hold a shallow, hydrogen-like state. A state with no unpaired electron is spin-restricted. Some vertical levels' final states were also tried with two unpaired electrons, of parallel or opposed spins, and the lowest that is on or beside the defect counts. Each method has its own state of each charge, which is the lowest that it found before any correction, except that one with a spread carrier has to be 0.7 eV lower to count, and one with a carrier trapped elsewhere 0.5 eV. Charges that weren't tried can be lower, as the film itself can trap further carriers. A bond is any contact within 0.45 Å of the covalent radii's sum that no third atom bridges at over 80°. But two cations, or two anions, that have two N or O neighbours in common count as bonded only if they share a filled orbital near the gap. Formation energies have the Fermi level at the method's own valence edge, and exchange atoms with O₂ molecules. They leave out what the glass itself gained, where undoing the defect shows a gain. That as first relaxed is of the vacancy where it was made, with no search. An atom's spin or share is that in its Voronoi cell. Where a state lists contacts between the film's cations, two that have an N or O neighbour in common appear only if they share a filled orbital near the gap. A real bond can be missing from that list.", "charges_tried": ["+2", "+1", "0", "−1", "−2"], "site": "10 of 12", "place_angstrom": [13.69, 14.31, 7.12], "bonds_of_the_O_that_was_there_in_r2scan": "La at 2.28, La at 2.31, La at 2.66, La at 2.84 Å", "the_host_cells_atoms_by_number_of_bonds_in_r2scan": {"La": {"5": 1, "6": 29, "7": 12}, "O": {"3": 2, "4": 48, "5": 13}}, "structure_before_relaxing_made_from_the_r2scan_host": {"lattice_angstrom": [[11.757, 0.444, 0.135], [0.454, 12.668, -0.64], [0.139, -0.635, 12.331]], "positions_angstrom": {"La1": [8.71, 5.43, 1.19], "La2": [9.55, 11.95, 7.87], "La3": [7.86, 2.36, 2.75], "La4": [1.95, 3.36, 6.98], "La5": [11.93, 8.4, 2.04], "La6": [4.25, 1.99, 0.21], "La7": [7.84, 1.66, 11.31], "La8": [10.74, 0.7, 5.07], "La9": [5.92, 7.7, 11.26], "La10": [7.96, 8.59, 8.49], "La11": [1.58, 0.22, 9.69], "La12": [5.89, 8.88, 5.01], "La13": [4.77, 3.44, 4.09], "La14": [8.48, 4.96, 9.33], "La15": [11.64, 6.86, 7.69], "La16": [9.58, 9.23, 5.08], "La17": [0.75, 4.05, 10.49], "La18": [1.77, 1.39, 3.23], "La19": [6.97, 2.6, 7.31], "La20": [8.02, 5.66, 5.15], "La21": [7.64, 12.29, 4.85], "La22": [10.27, 7.35, 11.23], "La23": [2.16, 4.77, 1.53], "La24": [5.25, -0.96, 9.1], "La25": [11.74, 10.65, 10.45], "La26": [5.3, 6.48, 2.18], "La27": [1.14, 10.42, 6.13], "La28": [3.4, 10.69, 11.77], "La29": [4.45, 4.34, 10.56], "La30": [5.99, 12.09, 1.92], "La31": [3.02, 10.23, 2.89], "La32": [3.41, 8.79, 8.27], "La33": [8.03, 10.83, 11.3], "La34": [2.44, 7.03, 4.78], "La35": [10.4, 11.67, 1.53], "La36": [8.1, 8.89, 1.88], "La37": [10.56, 2.59, 7.92], "La38": [-0.41, 4.47, 4.18], "La39": [3.42, 0.09, 6.18], "La40": [2.16, 7.85, -0.99], "La41": [11.33, 1.46, 12.9], "La42": [5.42, 6.02, 7.64], "O43": [1.22, 5.28, 5.9], "O44": [2.26, 9.37, 10.19], "O45": [12.27, 3.6, 2.28], "O46": [11.42, 0.79, 2.72], "O47": [8.13, 8.54, 11.21], "O48": [9.83, 7.42, 1.35], "O49": [8.14, 11.16, 1.25], "O50": [3.04, 2.19, 5.17], "O51": [7.15, 7.37, 3.6], "O52": [9.23, 4.46, 3.45], "O53": [9.61, 6.99, 8.87], "O54": [2.68, 3.68, -0.59], "O55": [0.21, 11.49, 8.22], "O56": [11.57, 2.82, 5.55], "O57": [4.14, 5.89, 12.44], "O58": [7.67, 10.12, 3.98], "O59": [8.8, 4.18, 7.06], "O60": [11.78, 2.26, 10.63], "O61": [3.45, 11.12, 7.32], "O62": [9.78, 4.99, 11.3], "O63": [6.14, 4.03, 8.84], "O64": [3.19, -0.22, 2.12], "O65": [0.87, 6.11, 3.08], "O66": [4.05, 6.95, 9.64], "O67": [11.14, 9.86, 0.01], "O68": [1.39, 9.01, 4.0], "O69": [4.2, 7.62, 6.37], "O70": [7.09, 7.39, 6.56], "O71": [5.5, 10.52, 0.1], "O72": [5.76, 9.51, 9.17], "O73": [6.49, 4.34, 2.66], "O74": [6.12, 1.35, 4.09], "O75": [7.22, -0.28, 10.12], "O76": [0.99, 5.61, 12.44], "O77": [6.4, 1.03, 0.96], "O78": [5.87, 2.76, 11.55], "O79": [8.88, 1.02, 6.71], "O80": [3.78, -0.25, 10.81], "O81": [12.29, 7.08, 9.96], "O82": [5.61, 0.5, 7.2], "O83": [6.84, 6.63, 9.42], "O84": [1.34, 8.31, 6.98], "O85": [6.98, 7.05, 0.62], "O86": [3.42, 2.74, 2.22], "O87": [8.81, 0.43, 3.86], "O88": [9.71, -0.54, 12.38], "O89": [10.12, 6.95, 5.48], "O90": [10.69, 11.2, 5.74], "O91": [6.01, 4.39, 5.95], "O92": [0.95, -0.69, 11.87], "O93": [3.63, 5.39, 3.43], "O94": [8.66, 2.35, 9.26], "O95": [4.29, 8.31, 3.43], "O96": [7.96, 10.53, 6.83], "O97": [9.0, 3.03, 0.78], "O98": [5.02, 11.23, 4.12], "O99": [2.27, 9.46, 0.83], "O100": [10.22, 9.7, 2.94], "O101": [9.67, 10.15, 9.38], "O102": [11.62, 4.51, 8.41], "O103": [2.73, 4.11, 9.02], "O104": [1.92, 11.98, 4.32]}}, "gap_in_hse06_ev": 4.81, "gap_in_r2scan_ev": 3.78, "levels": [{"charges": "+2/+1", "above_valence_edge_in_hse06_ev": 3.49, "below_conduction_edge_in_hse06_ev": 1.33, "above_valence_edge_in_r2scan_ev": 2.76}, {"charges": "+1/0", "above_valence_edge_in_hse06_ev": 4.06, "below_conduction_edge_in_hse06_ev": 0.76, "above_valence_edge_in_r2scan_ev": 3.31}, {"charges": "0/−1", "above_valence_edge_in_hse06_ev": 4.16, "below_conduction_edge_in_hse06_ev": 0.66, "above_valence_edge_in_r2scan_ev": 3.32}, {"charges": "−1/−2", "above_valence_edge_in_hse06_ev": 4.64, "below_conduction_edge_in_hse06_ev": 0.17, "above_valence_edge_in_r2scan_ev": 3.9}], "vertical_levels": [{"from_charge": "+2", "to_charge": "+1", "above_valence_edge_in_hse06_ev": 4.46, "below_conduction_edge_in_hse06_ev": 0.35}, {"from_charge": "+1", "to_charge": "+2", "above_valence_edge_in_hse06_ev": 2.51, "below_conduction_edge_in_hse06_ev": 2.3}, {"from_charge": "+1", "to_charge": "0", "above_valence_edge_in_hse06_ev": 4.59, "below_conduction_edge_in_hse06_ev": 0.22}, {"from_charge": "0", "to_charge": "+1", "above_valence_edge_in_hse06_ev": 3.47, "below_conduction_edge_in_hse06_ev": 1.34}, {"from_charge": "0", "to_charge": "−1", "above_valence_edge_in_hse06_ev": 4.84, "below_conduction_edge_in_hse06_ev": -0.02, "notes_on_hse06": ["Here it lies within the conduction band."]}, {"from_charge": "−1", "to_charge": "0", "above_valence_edge_in_hse06_ev": 3.61, "below_conduction_edge_in_hse06_ev": 1.21}, {"from_charge": "−1", "to_charge": "−2", "above_valence_edge_in_hse06_ev": 5.04, "below_conduction_edge_in_hse06_ev": -0.22, "notes_on_hse06": ["Here it lies within the conduction band."]}], "u_by_charge_in_hse06_ev": {"+1": 0.57, "0": 0.1, "−1": 0.49}, "neutral_formation_energy_as_first_relaxed_in_hse06_ev": 5.85, "neutral_formation_energy_as_first_relaxed_in_r2scan_ev": 6.02, "states_in_hse06": [{"charge": "+2", "unpaired_electrons": 0, "lowest_of_the_charges_tried_at_fermi_levels": "below 3.49 eV", "formation_energy_in_hse06_ev": -1.7, "formation_energy_in_r2scan_ev": 0.04, "correction_included_in_hse06_ev": 0.16, "O_atoms_that_moved_over_1.2_angstrom_and_may_have_moved_the_defect": 1, "unpaired_electrons_tried_in_either_method": [0], "starts": {"HSE06": 1, "r²SCAN": 10}, "largest_force_ev_per_angstrom": 0.014, "relaxed_positions_of_atoms_that_moved_over_0.15_angstrom": {"La4": [1.77, 3.3, 6.92], "La11": [1.66, 0.55, 9.88], "La14": [8.34, 5.08, 9.39], "La16": [9.79, 9.26, 5.12], "La17": [0.49, 4.03, 10.54], "La19": [6.81, 2.62, 7.35], "La27": [1.25, 10.54, 6.22], "La29": [4.25, 4.16, 10.49], "La37": [10.24, 2.76, 7.9], "La39": [3.72, 0.01, 6.01], "O43": [1.34, 5.3, 6.0], "O45": [12.24, 3.55, 2.45], "O47": [8.1, 8.57, 11.06], "O54": [2.64, 3.58, -0.46], "O55": [0.32, 11.77, 8.18], "O56": [11.63, 2.76, 5.86], "O57": [4.26, 5.89, 12.23], "O58": [7.82, 10.01, 4.07], "O60": [11.65, 2.28, 10.82], "O61": [3.44, 11.45, 7.28], "O63": [5.84, 4.07, 8.77], "O66": [3.83, 6.77, 9.4], "O72": [5.67, 9.55, 8.95], "O82": [5.73, 0.41, 7.22], "O90": [10.83, 11.32, 5.69], "O94": [8.4, 2.53, 9.3], "O96": [8.29, 10.46, 6.79], "O98": [5.15, 11.11, 4.03], "O103": [2.39, 2.82, 9.05], "O104": [2.02, 12.03, 4.43]}}, {"charge": "+1", "unpaired_electrons": 1, "carriers": "on or beside the defect", "lowest_of_the_charges_tried_at_fermi_levels": "above 3.49 eV and below 4.06 eV", "formation_energy_in_hse06_ev": 1.79, "formation_energy_in_r2scan_ev": 2.81, "correction_included_in_hse06_ev": 0.03, "atoms_with_most_spin": [{"atom": "La11", "spin": 0.23, "from_where_the_vacancy_was_made_angstrom": 2.4, "bonds": "O at 2.32, O at 2.33, O at 2.35, O at 2.46, O at 2.83 Å"}, {"atom": "La4", "spin": 0.22, "from_where_the_vacancy_was_made_angstrom": 2.3, "bonds": "O at 2.24, O at 2.28, O at 2.40, O at 2.48, O at 2.66 Å"}, {"atom": "La37", "spin": 0.1, "from_where_the_vacancy_was_made_angstrom": 3.1, "bonds": "O at 2.27, O at 2.31, O at 2.32, O at 2.51, O at 2.52 Å"}], "unpaired_electrons_tried_in_either_method": [1], "starts": {"HSE06": 1, "r²SCAN": 20}, "largest_force_ev_per_angstrom": 0.01, "relaxed_positions_of_atoms_that_moved_over_0.15_angstrom": {"La37": [10.34, 2.75, 7.83], "La39": [3.63, 0.02, 6.05], "O57": [4.26, 5.99, 12.32], "O58": [7.78, 10.04, 4.07], "O61": [3.44, 11.3, 7.29], "O72": [5.73, 9.57, 8.99], "O90": [10.81, 11.29, 5.7], "O94": [8.53, 2.46, 9.26], "O96": [8.23, 10.47, 6.8], "O103": [2.67, 3.91, 9.01]}}, {"charge": "0", "unpaired_electrons": 0, "carriers": "on or beside the defect", "lowest_of_the_charges_tried_at_fermi_levels": "above 4.06 eV and below 4.16 eV", "formation_energy_in_hse06_ev": 5.85, "formation_energy_in_r2scan_ev": 6.12, "shortest_new_or_shortened_unbridged_contacts_between_the_films_cations": ["La4–La11 at 4.27 Å"], "other_minima": [{"uncorrected_energy_over_this_in_hse06_ev": -0.05, "unpaired_electrons": 2, "carriers": "some trapped elsewhere in the film"}], "unpaired_electrons_tried_in_either_method": [0, 2], "starts": {"HSE06": 2, "r²SCAN": 21}, "largest_force_ev_per_angstrom": 0.023, "relaxed_positions_of_atoms_that_moved_over_0.15_angstrom": {"La37": [10.38, 2.77, 7.81], "La39": [3.6, 0.04, 6.08], "O55": [0.31, 11.41, 8.31], "O57": [4.26, 5.98, 12.34], "O58": [7.78, 10.04, 4.08], "O60": [11.86, 2.25, 10.79], "O72": [5.75, 9.58, 9.02], "O96": [8.24, 10.48, 6.82]}}, {"charge": "−1", "unpaired_electrons": 1, "carriers": "on or beside the defect", "lowest_of_the_charges_tried_at_fermi_levels": "above 4.16 eV and below 4.64 eV", "formation_energy_in_hse06_ev": 10.0, "formation_energy_in_r2scan_ev": 9.44, "correction_included_in_hse06_ev": 0.09, "shortest_new_or_shortened_unbridged_contacts_between_the_films_cations": ["La4–La11 at 4.21 Å"], "atoms_with_most_spin": [{"atom": "La11", "spin": 0.35, "from_where_the_vacancy_was_made_angstrom": 2.3, "bonds": "O at 2.31, O at 2.37, O at 2.40, O at 2.51, O at 2.84, La at 4.21 Å"}, {"atom": "La39", "spin": 0.19, "from_where_the_vacancy_was_made_angstrom": 2.8, "bonds": "O at 2.34, O at 2.36, O at 2.43, O at 2.44, O at 2.44 Å"}, {"atom": "La42", "spin": -0.14, "from_where_the_vacancy_was_made_angstrom": 6.2, "bonds": "O at 2.40, O at 2.40, O at 2.40, O at 2.41, O at 2.48, O at 2.60 Å"}, {"atom": "La37", "spin": 0.13, "from_where_the_vacancy_was_made_angstrom": 3.1, "bonds": "O at 2.25, O at 2.31, O at 2.37, O at 2.48, O at 2.54 Å"}], "unpaired_electrons_tried_in_either_method": [1], "starts": {"HSE06": 1, "r²SCAN": 20}, "largest_force_ev_per_angstrom": 0.012, "relaxed_positions_of_atoms_that_moved_over_0.15_angstrom": {"La16": [9.75, 9.26, 5.11], "La24": [5.18, -0.76, 9.19], "La37": [10.4, 2.78, 7.76], "La39": [3.62, 0.06, 6.12], "O57": [4.27, 5.93, 12.3], "O58": [7.79, 10.02, 4.05], "O60": [11.84, 2.24, 10.78], "O72": [5.74, 9.66, 8.99], "O80": [3.7, -0.26, 10.95], "O82": [5.82, 0.32, 7.13], "O90": [10.84, 11.29, 5.7], "O91": [6.16, 4.36, 5.88], "O96": [8.33, 10.42, 6.77], "O103": [2.51, 4.19, 9.16]}}, {"charge": "−2", "unpaired_electrons": 0, "carriers": "on or beside the defect", "lowest_of_the_charges_tried_at_fermi_levels": "above 4.64 eV", "formation_energy_in_hse06_ev": 14.65, "formation_energy_in_r2scan_ev": 13.33, "correction_included_in_hse06_ev": 0.31, "shortest_new_or_shortened_unbridged_contacts_between_the_films_cations": ["La4–La11 at 4.17 Å"], "unpaired_electrons_tried_in_either_method": [0], "starts": {"HSE06": 1, "r²SCAN": 19}, "largest_force_ev_per_angstrom": 0.026, "relaxed_positions_of_atoms_that_moved_over_0.15_angstrom": {"La2": [9.75, 11.95, 7.87], "La8": [10.86, 0.75, 5.14], "La16": [9.72, 9.22, 5.15], "La17": [0.53, 3.92, 10.58], "La19": [6.74, 2.61, 7.41], "La21": [7.79, 12.27, 4.83], "La24": [5.2, -0.73, 9.18], "La25": [11.82, 10.43, 10.5], "La29": [4.29, 4.21, 10.41], "La33": [8.18, 10.92, 11.34], "La37": [10.27, 2.78, 7.74], "La41": [11.29, 1.32, 12.95], "O44": [2.4, 9.3, 10.21], "O55": [0.37, 11.18, 8.35], "O58": [7.78, 10.01, 4.09], "O59": [8.59, 4.26, 7.0], "O60": [11.79, 2.13, 10.77], "O63": [6.12, 4.2, 8.88], "O67": [10.92, 9.87, 0.13], "O71": [5.37, 10.39, 0.21], "O72": [5.73, 9.66, 8.94], "O80": [3.7, -0.36, 10.96], "O81": [12.14, 7.62, 10.03], "O82": [5.81, 0.27, 7.09], "O83": [6.89, 6.77, 9.38], "O90": [10.83, 11.28, 5.67], "O94": [8.5, 2.53, 9.27], "O96": [8.39, 10.45, 6.81], "O99": [2.15, 9.32, 0.83], "O102": [11.41, 4.58, 8.51], "O103": [2.32, 4.42, 9.14]}}]}